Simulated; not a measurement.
{"formula": "C6H12PN3", "space_group": "R3m", "property": "Bader charges", "method": {"name": "r²SCAN+rVV10, with Bader's analysis of the density", "program": "our DFT code", "known_error": "In our tests on over 100 crystals, our DFT code's and VASP's mean charges of an element differed by 0.01 e in the median, and by about 0.3 e at most, in perchlorates, where our DFT code's match a calculation with all the electrons."}, "notes": ["Sites are numbered by element in the order of the structure's list, and are given only where an element's atoms differ by 0.05 e or more.", "A Bader charge is not an oxidation state: in a salt it's usually smaller, and in an alloy it also counts how the atoms share the space.", "Our own script averages the atoms' charges, and gives any maximum of the density on a bond between two like atoms of a non-metal or metalloid to those atoms.", "The remaining notes are on the crystal's structure and ground state.", "In a crystal of molecules, the gap in r²SCAN+rVV10 was typically 35 to 45% narrower than by G₀W₀ in our tests."], "structure": {"cell": {"a": 9.339, "c": 6.889}, "sites": [["C", "9b", 0.0847, 0.9153, 0], ["C", "9b", 0.2343, 0.7657, 0.3906], ["H", "9b", 0.0841, 0.9159, 0.1589], ["H", "9b", 0.1486, 0.8514, 0.9472], ["H", "18c", 0.1038, 0.3982, 0.3496], ["P", "3a", 0, 0, 0.582], ["N", "9b", 0.2456, 0.7544, 0.6018]], "relaxed_in": "r²SCAN+rVV10", "starting_structure": "a measured one from the Crystallography Open Database"}, "values": {"mean_charges_e": {"C": 0.24, "H": 0.04, "P": 1.33, "N": -1.07}, "charges_of_unlike_sites_e": {"C1": 0.65, "C2": -0.18}, "mean_basin_volumes_Å3": {"C": 7.8, "H": 6.1, "P": 20.9, "N": 10.6}}, "ground_state": {"method": "r²SCAN+rVV10", "program": "our DFT code", "energy_above_hull_meV_per_atom": 231, "magnetic_order": "none"}, "notes_on_the_results": {"notes": ["The remaining notes are on the crystal's structure and ground state.", "Its volume ends 7% smaller than in the measured structure from which it began. The calculation leaves out thermal and zero-point expansion."]}, "run_times": {"this_property": ["Our DFT code, r²SCAN+rVV10 single point with Bader charges (22 atoms, 208 k-points): 28 s on 4 vCPUs (Intel Xeon)."]}}